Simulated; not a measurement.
{"formula": "BaAl2", "space_group": "Fd-3m", "property": "electron–phonon coupling and superconductivity", "method": {"name": "Harmonic phonons and their coupling to the electrons by linear response in r²SCAN, without spin–orbit coupling, and then the isotropic Eliashberg equations, with an assumed μ* of 0.13, the conventional value (arXiv:cond-mat/9604124), which we take at the phonons' root mean square energy", "program": "dft", "known_error": "In our tests on 39 superconductors it gave 0.3 to 5.5 times the measured transition temperature, and typically 1.3 times, on 20 its λ was typically 1.5 times the value inferred from experiment, and a few metals that hardly superconduct, or don't, got transitions of up to 12 K."}, "notes": ["The mesh of phonons stands for a supercell 12 Å wide. The electrons' smearing of 0.4 eV, with which the phonons were calculated, can hide a weak charge-density wave. For the sums over the Fermi surface, the phonons and their coupling were interpolated onto a much denser mesh.", "Our own script gets the gap at 0 K, which is Δ and not 2Δ, from the isotropic transition by Mitrović's fit, the coherence length from that gap, and the penetration depth from λ and the plasma energy, as means over directions for a crystal without defects.", "The remaining notes are on the crystal's structure and ground state.", "A real form can lie above another if it is made at high pressure or temperature. DFT can also misrank two forms, as r²SCAN puts rutile above anatase, and hcp Co above bcc."], "caution": "The crystal's structure or ground state is in some doubt; see the notes after the results.", "values": {"electron_phonon_coupling_lambda": 0.65, "lambda_by_the_element_that_moves": {"Ba": 0.22, "Al": 0.44}, "three_lowest_branches_share_of_lambda_percent": 17, "most_strongly_coupled_share_of_the_zone_that_gives_half_of_lambda_percent": 46, "superconducting_temperature_K": 3.6, "superconducting_temperature_at_other_mu_star_K": {"0.10": 5.0, "0.16": 2.4}, "superconducting_temperature_anisotropic_K": 3.6, "superconducting_temperature_by_mcmillans_formula_K": 3.9, "superconducting_temperature_by_allen_and_dynes_formula_K": 4.0, "superconducting_gap_meV": 0.55, "gap_spread_percent": 12, "london_penetration_depth_nm": 52, "coherence_length_nm": 160, "sommerfeld_coefficient_with_phonon_enhancement_mJ_per_K2_per_mol_of_formula_units": 5.7, "states_of_both_spins_at_fermi_level_per_eV_per_atom": 0.49, "plasma_energy_eV": 4.9, "root_mean_square_fermi_speed_1e6_m_per_s": 0.69, "coupling_weighted_logarithmic_mean_phonon_energy_meV": 15, "coupling_weighted_root_mean_square_phonon_energy_meV": 18, "lambda_times_mean_square_phonon_energy_meV2": 210, "phonon_energy_below_which_half_of_lambda_lies_meV": 14, "highest_phonon_energy_meV": 30}, "structure": {"origin_choice": 2, "cell": {"a": 8.505}, "sites": [["Ba", "8a", 0.125, 0.125, 0.125], ["Al", "16d", 0.5, 0.5, 0.5]], "relaxed_in": "r²SCAN", "starting_structure": "a calculated one from the Materials Project"}, "ground_state": {"method": "r²SCAN", "program": "dft", "energy_above_hull_meV_per_atom": 59, "magnetic_order": "none"}, "notes_on_the_results": {"notes": ["The anisotropic transition temperature is from equations that let the gap vary over the Fermi surface, and follow the density of states away from the Fermi level. At a quarter of that temperature, the middle 90% of the states at the Fermi level have gaps of 0.51 to 0.57 meV, a spread of 12% of their mean.", "With an eighth of the points on the mesh for the Fermi surface, λ comes out within 1%, and the transition within 0.1 K. The full mesh's density of states is within 3% of the converged one. The phonons' own mesh wasn't refined.", "The remaining notes are on the crystal's structure and ground state.", "Another structure of this formula, one built by analogy with a form of SrAl₂, in space group P4/nmm, lies 54 meV per atom below the crystal."]}, "run_times": {"this_property": ["r²SCAN single point, 2 runs (6 atoms): 4 s (4×4×4 k-mesh) and 5 s (8×8×8 k-mesh) on 4 vCPUs (AMD EPYC).", "r²SCAN relaxation (6 atoms, 6×6×6 k-mesh, 2 steps): 5 s on 4 vCPUs (AMD EPYC).", "r²SCAN DFPT electron–phonon coupling with its ground state, Boltzmann resistivity and Eliashberg equations (6 atoms, 6×6×6 k-mesh, 2×2×2 q-mesh, 16×16×16 fine k- and q-mesh): 6.5 min on 16 vCPUs (AMD EPYC).", "Together these used 1.8 vCPU-hours."]}}